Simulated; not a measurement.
{"formula": "RbNaNp2Br8", "space_group": "P-1", "property": "relaxed structure and formation energy", "method": {"name": "r²SCAN+rVV10", "program": "dft", "known_error": "On compounds of Pa to Cm in our tests, with or without rVV10, it missed over 50 measured formation enthalpies by 0.07 to 0.08 eV per atom and 147 volumes by 2.2% on average."}, "notes": ["A learned potential took the relaxation's first steps, and DFT finished it. No distortion of lower symmetry was looked for, except any that an order of spins or orbitals brings, so the crystal may be unstable against one.", "The values with spin–orbit coupling rest on a further run, with no atom moved and the spins started along c. All the others leave it out. With Pa to Cm we haven't tested the coupling's effect on the formation energy against measurement, and it can differ much between functionals and between programs.", "The hull is built from a list of measured and predicted phases of these elements, in the same method. Most of those were relaxed by a learned potential and then loosely by DFT, which in a few left the potential's cell as it was.", "In our tests the cohesive energies of Th to Cm missed by up to 1 eV per atom.", "A label such as Br1 counts that element's sites, in the structure's order.", "The formation energy is relative to bcc Rb, bcc Na, α-Np and solid Br₂.", "Our list of phases has no other structure of this formula, so none was compared.", "A partly filled 5f shell has several states in r²SCAN, and a calculation can end in one that is up to 0.1 eV per atom above the lowest, with another gap and another ranking of the magnetic orders.", "The moments on neptunium are the spins alone, without the orbital moment, which opposes the spin and is usually as large or larger. The real moments on neptunium, and their order, may be quite different, or they may vanish.", "Neptunium has no stable isotope, so this crystal is radioactive.", "r²SCAN+rVV10 can choose the wrong magnetic order, or give one to a crystal that really has none."], "caution": "Some of these results are doubtful; see the notes after them.", "structure": {"cell": {"a": 6.81, "b": 7.163, "c": 8.946, "alpha": 88.74, "beta": 93.19, "gamma": 92.74}, "sites": [["Rb", "1a", 0, 0, 0], ["Na", "1b", 0, 0, 0.5], ["Np", "2i", 0.4989, 0.503, 0.257], ["Br", "2i", 0.2581, 0.1716, 0.2861], ["Br", "2i", 0.2795, 0.1515, 0.7318], ["Br", "2i", 0.258, 0.6445, 0.4905], ["Br", "2i", 0.2647, 0.6184, 0.9858]], "relaxed_in": "r²SCAN+rVV10", "before_relaxation": {"source": "a calculated one from the Alexandria database", "space_group": "P-1", "cell": {"a": 7.136, "b": 7.396, "c": 9.006, "alpha": 90.49, "beta": 90.87, "gamma": 94.5}, "sites": [["Rb", "1a", 0, 0, 0], ["Na", "1b", 0, 0, 0.5], ["Np", "2i", 0.4995, 0.4999, 0.2561], ["Br", "2i", 0.2596, 0.1761, 0.2806], ["Br", "2i", 0.2641, 0.1728, 0.7287], ["Br", "2i", 0.2802, 0.6412, 0.4989], ["Br", "2i", 0.2868, 0.6282, 0.9981]]}}, "values": {"formation_energy_eV_per_atom": -1.852, "energy_above_hull_meV_per_atom": 98, "cohesive_energy_eV_per_atom": 3.82, "band_gap_eV": 1.72, "gap_is_direct": true, "least_direct_gap_eV": 1.72, "density_g_per_cm3": 4.66, "volume_Å3_per_atom": 36.26, "magnetic_order": "ferromagnetic", "kind_of_order_is_decided_in_this_method": false, "net_moment_μB_per_formula_unit": 8.0, "formation_energy_with_spin_orbit_eV_per_atom": -1.81, "band_gap_with_spin_orbit_eV": 1.62, "dimensions_of_bonding": 3, "is_polar": false, "nearest_neighbours_Å": {"Np–Br": 2.84, "Na–Br": 2.89, "Rb–Br": 3.25}, "neighbours": {"Rb": "6 Br (2 at 3.25, 2 at 3.28 and 2 at 3.35 Å) [RbBr₆ octahedron, angles 81 to 99°]", "Na": "6 Br (2 at 2.89, 2 at 2.93 and 2 at 3.17 Å) [NaBr₆ octahedron, angles 86 to 94°]", "Np": "6 Br at 2.84 to 2.95 Å [NpBr₆ octahedron, angles 77 to 100°]", "Br1 and Br2": "1 Np at 2.84 Å, 1 Na at 2.89 to 2.93 Å and 1 Rb at 3.25 to 3.28 Å", "Br3": "2 Np at 2.93 and 2.95 Å and 1 Na at 3.17 Å", "Br4": "2 Np at 2.94 and 2.95 Å (103° apart) and 1 Rb at 3.35 Å"}, "lowest_mixture_of_other_formulas": [{"formula": "NpBr3", "space_group": "P6_3/m", "share_of_atoms": 0.5, "formation_energy_eV_per_atom": -1.952, "structure_is_from": "the Materials Project"}, {"formula": "Rb2NpBr5", "space_group": "Pnma", "share_of_atoms": 0.333, "formation_energy_eV_per_atom": -2.021, "structure_is_by_analogy": true}, {"formula": "NaBr", "space_group": "Fm-3m", "share_of_atoms": 0.167, "formation_energy_eV_per_atom": -1.8, "structure_is_from": "the Materials Project"}], "energy_above_that_mixture_meV_per_atom": 98}, "notes_on_the_results": {"notes": ["Through its 6 Br, Na shares corners with 8 Np. Through its 6 Br, Np shares edges with 2 Np, and corners with 4 Na. That count leaves out Rb.", "The magnetic order is undecided, since the lowest states are too close to rank with confidence.", "The gap depends on the order: in r²SCAN+rVV10 and on the same k-points, another state, with opposed spins and no net moment, has a gap that is 0.06 eV wider.", "The band gap is direct, at Γ. Both edges of the gap belong to the majority spin. r²SCAN puts the filled 5f levels of neptunium too high and the empty ones too low, so the real gap may be much wider than r²SCAN's, as it was by 1.5 to 2 eV in our tests of three dioxides."]}, "run_times": {"relaxation_and_ground_state": ["The learned potential PET-OMat, first guess at the structure, which DFT may not use (12 atoms): 8 s on 4 vCPUs (AMD EPYC).", "r²SCAN+rVV10 single point, 22 runs (spin-polarised): from 27 s (12 atoms, 24 k-points, light settings) to 7.5 min (24 atoms, 48 k-points) on 16 vCPUs, summing to 45 min.", "r²SCAN+rVV10 single point (24 atoms, 60 k-points, spin-polarised): 3.3 min on 32 vCPUs (AMD EPYC).", "r²SCAN+rVV10 relaxation, with its SCF unconverged, 5 runs (spin-polarised): from 65 s (12 atoms, 24 k-points) to 3.7 min (24 atoms, 60 k-points) on 16 vCPUs (AMD EPYC), summing to 13 min.", "r²SCAN+rVV10 relaxation (12 atoms, 24 k-points, spin-polarised, 28 steps): 15 min on 16 vCPUs (AMD EPYC).", "r²SCAN+rVV10 relaxation, 6 runs (spin-polarised, 2 steps): from 3.2 min (12 atoms, 120 k-points) to 7.7 min (24 atoms, 48 k-points) on 32 vCPUs (AMD EPYC), summing to 30 min.", "r²SCAN+rVV10 single point with band energies, 3 runs (12 atoms, spin-polarised): from 3.2 min (18 k-points, bands at 15 k-points) to 6.2 min (120 k-points, bands at 108 k-points) on 16 vCPUs, summing to 14 min.", "r²SCAN+rVV10+SOC single point with band energies (12 atoms, 18 k-points, bands at 15 k-points): 4.4 min on 16 vCPUs (Intel Xeon).", "Together these used 42 vCPU-hours."]}}